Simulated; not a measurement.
{"formula": "AgSn2Se3", "space_group": "Immm", "property": "relaxed structure and formation energy", "method": {"name": "r²SCAN", "program": "dft", "known_error": "On compounds other than oxides and halides in our tests, it missed measured formation enthalpies by 0.06 eV per atom and volumes by 1.6% on average. Its competing phases and elements may have used any of our builds. Put on one zero, their energies agreed within 0.13 meV per atom in nine of ten, but about one magnetic run in fifty ended in another state."}, "notes": ["A learned potential took the relaxation's first steps, and DFT finished it. No distortion of lower symmetry was looked for, except any that an order of spins or orbitals brings, so the crystal may be unstable against one.", "The values with spin–orbit coupling rest on a further run, with no atom moved. All the others leave it out.", "The hull is built from a list of measured and predicted phases of these elements, in the same method. Most of those were relaxed by a learned potential and then loosely by DFT, which in a few left the potential's cell as it was.", "In our tests the cohesive energies of 22 transition metals missed by 0.4 eV per atom on average, and a compound carries its elements' errors in proportion.", "The states at the Fermi level are averaged over about 0.1 eV.", "A label such as Se1 counts that element's sites, in the structure's order.", "The formation energy is relative to fcc Ag, grey Sn and trigonal Se.", "Our list of phases has no other structure of this formula, so none was compared."], "values": {"formation_energy_eV_per_atom": -0.352, "energy_above_hull_meV_per_atom": 24, "cohesive_energy_eV_per_atom": 3.18, "band_gap_eV": 0.0, "states_at_fermi_level_per_eV_per_atom": 0.35, "unenhanced_sommerfeld_coefficient_mJ_per_K2_per_mol_of_atoms": 0.82, "density_g_per_cm3": 6.6, "volume_Å3_per_atom": 24.43, "magnetic_order": "none", "formation_energy_with_spin_orbit_eV_per_atom": -0.344, "band_gap_with_spin_orbit_eV": 0.0, "states_at_fermi_level_with_spin_orbit_per_eV_per_atom": 0.35, "dimensions_of_bonding": 3, "is_polar": false, "nearest_neighbours_Å": {"Ag–Se": 2.88, "Sn–Se": 2.88}, "neighbours": {"Ag": "6 Se (2 at 2.88 and 4 at 2.90 Å) [AgSe₆ octahedron]", "Sn": "6 Se (2 at 2.88 and 4 at 2.92 Å) [SnSe₆ octahedron]", "Se1": "2 Ag at 2.88 Å and 4 Sn at 2.92 Å", "Se2": "4 Sn (2 at 2.88 and 2 at 2.92 Å) and 2 Ag at 2.90 Å"}, "lowest_mixture_of_other_formulas": [{"formula": "AgSnSe2", "space_group": "R-3m", "share_of_atoms": 0.667, "formation_energy_eV_per_atom": -0.337, "structure_is_from": "the Materials Project"}, {"formula": "SnSe", "space_group": "Pnma", "share_of_atoms": 0.333, "formation_energy_eV_per_atom": -0.455, "structure_is_from": "the Materials Project"}], "energy_above_that_mixture_meV_per_atom": 24}, "structure": {"cell": {"a": 4.131, "b": 5.755, "c": 12.332}, "sites": [["Ag", "2a", 0, 0, 0], ["Sn", "4i", 0, 0, 0.3326], ["Se", "2d", 0.5, 0, 0.5], ["Se", "4j", 0.5, 0, 0.1651]], "relaxed_in": "r²SCAN", "before_relaxation": {"source": "a calculated one from the Alexandria database", "space_group": "Immm", "cell": {"a": 4.165, "b": 5.81, "c": 12.353}, "sites": [["Ag", "2a", 0, 0, 0], ["Sn", "4i", 0, 0, 0.3324], ["Se", "2d", 0.5, 0, 0.5], ["Se", "4j", 0.5, 0, 0.1639]]}}, "notes_on_the_results": {"notes": ["Through its 6 Se, Ag shares edges with 2 Ag and 10 Sn, and corners with 2 Ag (Ag–Se–Ag 180°) and 4 Sn. Through its 6 Se, Sn shares edges with 5 Ag and 7 Sn, and corners with 2 Ag and 4 Sn (Sn–Se–Sn 179 to 180°).", "The relaxed crystal is itself among the listed phases, one from Alexandria.", "No lower state came from starting with parallel spins."]}, "run_times": {"relaxation_and_ground_state": ["The learned potential PET-MAD, first guess at the structure, which DFT may not use (6 atoms): 13 s on 4 vCPUs (AMD EPYC).", "r²SCAN single point, 5 runs (6 atoms): from 9 s (240 k-points, light settings) to 14 s (240 k-points, spin-polarised, light settings) on 4 vCPUs (AMD EPYC), summing to 58 s.", "r²SCAN relaxation (6 atoms, 243 k-points, 4 steps): 11 s on 4 vCPUs (AMD EPYC).", "r²SCAN relaxation (6 atoms, 576 k-points, 4 steps): 8 s on 16 vCPUs (AMD EPYC).", "r²SCAN single point with band energies (6 atoms, 320 k-points, bands at 249 k-points): 10 s on 16 vCPUs (AMD EPYC).", "r²SCAN single point with density of states (6 atoms, 135 k-points, 1,080-point k-mesh for the density of states): 17 s on 4 vCPUs (AMD EPYC).", "r²SCAN+SOC single point with density of states (6 atoms, 135 k-points, 1,080-point k-mesh for the density of states): 17 s on 16 vCPUs (AMD EPYC).", "Together these used 16 vCPU-minutes."]}}